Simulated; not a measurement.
{"formula": "La3Si2", "space_group": "P4/mbm", "property": "relaxed structure and ground state", "method": {"name": "optB88-vdW", "program": "VASP 6.6.1", "in_general": "The crystal is relaxed with density functional theory in VASP, a plane-wave PAW code, using optB88-vdW, a nonlocal van der Waals functional, with spin. DFT starts from a learned potential's guess (PET-MAD or PET-OMat) where that lies near the starting structure, and from the starting structure too where the guess goes far. A few collinear magnetic orders are tried wherever a moment survives, and the relaxation keeps the starting symmetry unless such an order lowers it. All this is at 0 K, for perfectly ordered crystals, without zero-point energy, spin–orbit coupling or a Hubbard U. VASP gives the energies, forces and stresses, and our own optimiser moves the atoms and the cell, with the stress corrected for the finite cutoff."}, "values": {"volume_Å3_per_atom": 27.86, "density_g_per_cm3": 5.64, "formation_energy_eV_per_atom": -0.634, "band_gap_eV": 0.0, "magnetic_order": "none"}, "structure": {"cell": {"a": 7.922, "c": 4.439}, "sites": [["La", "2a", 0, 0, 0], ["La", "4h", 0.177, 0.677, 0.5], ["Si", "4g", 0.3902, 0.8902, 0]], "relaxed_in": "optB88-vdW", "starting_structure": "a calculated one from the Materials Project", "before_relaxation": {"space_group": "P4/mbm", "cell": {"a": 7.956, "c": 4.459}, "sites": [["La", "2a", 0, 0, 0], ["La", "4h", 0.1759, 0.6759, 0.5], ["Si", "4g", 0.391, 0.891, 0]]}}, "notes_on_the_results": {"notes": ["Relaxed La₃Si₂: space group P4/mbm, 10 atoms in the primitive cell, 27.86 Å³ per atom, 5.64 g/cm³", "Neighbours: La1 has 4 Si at 3.21 Å and 8 La at 3.67 Å. La2 has 6 Si (4 at 3.22 and 2 at 3.26 Å) and 5 La (4 at 3.67 and 1 at 3.97 Å). Si has 1 Si at 2.46 Å and 8 La (2 at 3.21, 4 at 3.22 and 2 at 3.26 Å).", "Formation energy: −0.634 eV per atom, from double hcp La (space group P6_3/mmc) and Si (space group Fd-3m).", "Magnetism: no moments. No lower state came from starting with parallel or opposed spins.", "Band gap (optB88-vdW): none, so it is a metal. The density of states at the Fermi level, averaged over about 0.1 eV, is 1.28 per eV per atom."]}, "run_times": {"this_calculation": ["VASP, optB88-vdW single point, 8 runs (10 atoms): from 69 s (160 k-points) to 2.0 min (80 k-points, spin-polarised, light settings) on 16 vCPUs, summing to 12 min.", "VASP, optB88-vdW single point, 3 runs (20 atoms, 54 k-points, spin-polarised, light settings): 3.4 to 8.9 min each on 32 vCPUs, summing to 16 min.", "The learned potential PET-OMat, finite-difference Hessian to precondition DFT's relaxation (10 atoms): 10 s on 4 vCPUs (AMD EPYC).", "VASP, optB88-vdW relaxation (10 atoms, 72 k-points, 4 steps): 3.7 min on 16 vCPUs (AMD EPYC).", "VASP, optB88-vdW single point with band energies (10 atoms, 160 k-points, bands at 54 k-points): 2.4 min on 16 vCPUs (Intel Xeon).", "Together these used 13 vCPU-hours."]}}